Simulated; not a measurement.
{"formula": "BaCaAgBi", "space_group": "F-43m", "property": "orbital make-up of the electronic states", "method": {"name": "r²SCAN+rVV10, with Löwdin's projections of the states", "program": "our DFT code", "known_error": "In our tests on 61 crystals, our DFT code and VASP agreed within 0.05 eV on a centre and 1 point on a share nine times in ten, but another choice of orbitals often changes a share by 10 to 60% of itself, and typically moves a centre by 0.1 eV, or by 0.3 for an early metal's d and 0.7 for a metal's p."}, "notes": ["Our DFT code projects the states on free atoms' orbitals, made orthogonal by Löwdin's method, and our own script averages over energy, so counts and shares are approximate.", "A shell's centre is the mean energy of the middle 80% of its filled states, over all its element's atoms, and its marks are the means around their 10% and 90% points. Its count includes its share of the bonds, so a formally empty shell has one too.", "Energies are from the valence-band top, and states are counted down to −12 eV, or −17 for Ba 5p, Bi 6s and Bi 6p. A shell may have gaps between its marks, so its centre is a mean and needn't be a level. Weight in a distant band can pull a mark far out, and the centre too.", "The shares of the highest filled and the lowest empty state are means over any states that are degenerate with them. Those within 0.3 eV can differ, since a flatter band nearby can outweigh that state.", "The empty d shells of Ba and Ca are projected on for the shares, and not for the counts.", "The d shells of Ba and Ca are wide enough to take in part of the neighbours' states, so their weight in the filled states can be too high.", "These states are calculated without spin–orbit coupling, which would split Ba 5p and Bi 6p, and could mix or swap the make-up of the band edges.", "The remaining notes are on the crystal's structure and ground state.", "The ground state's two gaps alone don't show whether spin–orbit coupling has inverted the bands."], "caution": "Some of these results are doubtful; see the notes after them.", "structure": {"cell": {"a": 8.002}, "sites": [["Ba", "4a", 0, 0, 0], ["Ca", "4b", 0.5, 0.5, 0.5], ["Ag", "4c", 0.25, 0.25, 0.25], ["Bi", "4d", 0.75, 0.75, 0.75]], "relaxed_in": "r²SCAN+rVV10", "starting_structure": "a calculated one from the Alexandria database"}, "values": {"filled_shells": {"Ba 5p": {"electrons_per_atom": 6.0, "centre_eV": -14.08, "lower_mark_eV": -14.2, "upper_mark_eV": -13.6}, "Ag 4d": {"electrons_per_atom": 9.9, "centre_eV": -4.71, "lower_mark_eV": -4.8, "upper_mark_eV": -4.6}, "Bi 6s": {"electrons_per_atom": 1.8, "centre_eV": -10.6, "lower_mark_eV": -11.4, "upper_mark_eV": -9.8}, "Bi 6p": {"electrons_per_atom": 4.7, "centre_eV": -2.14, "lower_mark_eV": -3.8, "upper_mark_eV": -1.1}}, "shares_within_0.3_eV_of_the_valence_band_top_percent": {"Bi 6p": 35, "Ba 5d": 14, "Ca 3d": 13, "Bi 6s": 2, "Ag 4d": 1, "the rest": 34}, "shares_within_0.3_eV_of_the_conduction_band_bottom_percent": {"Ba 5d": 44, "Ca 3d": 21, "Bi 6s": 8, "Bi 6p": 5, "Ag 4d": 1, "the rest": 22}, "shares_of_the_highest_filled_state_percent": {"Bi 6p": 29, "Ca 3d": 13, "Ba 5d": 11, "Bi 6s": 2, "Ag 4d": 1, "the rest": 43}, "shares_of_the_lowest_empty_state_percent": {"Ba 5d": 48, "Ca 3d": 22, "Bi 6s": 9, "the rest": 20}}, "ground_state": {"method": "r²SCAN+rVV10", "program": "our DFT code", "energy_above_hull_meV_per_atom": 130, "magnetic_order": "none"}, "notes_on_the_results": {"notes": ["The highest energy at which Ba 5p holds most of the states is −13.98 eV, and the next band begins 3.00 eV above that.", "The rest of the states lies in shells that aren't named, such as most elements' outer s, or in no orbital, as between the atoms. At the highest filled state it is so large that the named shells are a poor description. Most metals' empty p shells aren't projected on, so their neighbours' counts and shares take in part of that weight.", "The remaining notes are on the crystal's structure and ground state.", "In r²SCAN+rVV10, a gap as narrow as this crystal's is often half the real one, or less."]}, "run_times": {"this_property": ["Our DFT code, r²SCAN+rVV10 single point with density of states, 2 runs (4 atoms, 7×7×7 k-mesh, 12×12×12 k-mesh for the density of states): 20 to 21 s each on 4 vCPUs (AMD EPYC).", "Of these, the runs added for the analysis of the shells (methods run: r²SCAN+rVV10) used 84 vCPU-seconds.", "Of these, the runs added for the analysis of the band edges (methods run: r²SCAN+rVV10) used 80 vCPU-seconds.", "A calculation may also rest on runs that weren't added for it."]}}